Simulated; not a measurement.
{"formula": "CdZn3Se4", "space_group": "P-43m", "property": "band gap's change with temperature", "method": {"name": "the non-adiabatic theory of Allen, Heine and Cardona, with r²SCAN's electrons and harmonic phonons from displaced atoms in a supercell, and a learned potential's thermal expansion", "program": "VASP 6.6.1, with our DFT code for the Born charges, the electronic permittivity and the expansion's effect on the gap; UPET 0.3.1 for the learned potentials; phonopy 4.13.0 to test the phonons; and our own scripts for the force constants, the longest polar waves, Fröhlich's estimate and the expansion", "known_error": "In our tests on tetrahedral group IV, III–V and II–VI semiconductors, 12 slopes near 300 K were typically 12% off measurement, mostly too gentle, and 15 zero-point shifts 40% off (most against the values in Miglio et al., arXiv:2011.12765), mostly too large in size, but other crystals may err far more: in LiH the method missed nearly all of the gap's measured fall from 0 to 300 K."}, "notes": ["Each shift, and each change of the cell, is from the static crystal, whose atoms are at rest. A band edge's shift is positive upward in energy. The edges' wave vectors are the ground state's, and a real or warm crystal may order its valleys otherwise. Excitons, spin–orbit coupling and the phonons' anharmonicity are left out.", "The thermal expansion is by the quasi-harmonic approximation to first order, in the learned potential PET-OMAD, on a structure that the potential relaxed and DFT didn't. Its strains are put on the cell that is given, and DFT gives their effect on the gap.", "Such potentials' expansions are typically 10 to 20% off measurement, and sometimes far more.", "The phonons were calculated in one supercell, of 64 atoms and with one wave vector for its electrons, and interpolated to a mesh of 16×16×16, with a correction for longer polar waves.", "The interpolation has the atoms' dipoles but not their quadrupoles, which overstates the piezoelectric coupling to sound, and can steepen the gap's fall by a few hundredths of a meV/K.", "Fröhlich's binding, αħω, is what the field of the polar phonons alone would give a carrier at its band edge, and is only for comparison. Its mass is the square of the mean of √m over directions and over the edge's bands, a polar phonon's energy from the edge.", "The gap at 300 K is the ground state's gap plus the shift, so it has that gap's error.", "The remaining notes are on the crystal's structure and ground state.", "The gap in r²SCAN is typically 20 to 30% too narrow, by our tests."], "caution": "The crystal's structure or ground state is in some doubt; see the notes after the results.", "values": {"slope_at_300_K_meV_per_K": -0.37, "zero_point_shift_meV": -72, "shift_at_300_K_meV": -150, "change_from_0_to_300_K_meV": -78, "band_gap_at_300_K_in_r²SCAN_eV": 1.42, "by_vibrations_at_a_fixed_lattice": {"slope_at_300_K_meV_per_K": -0.3, "zero_point_shift_meV": -57, "shift_at_300_K_meV": -123}, "by_thermal_expansion": {"slope_at_300_K_meV_per_K": -0.07, "zero_point_shift_meV": -14, "shift_at_300_K_meV": -26}, "valence_edge_at_a_fixed_lattice": {"at": "Γ", "slope_at_300_K_meV_per_K": 0.16, "zero_point_shift_meV": 35, "shift_at_300_K_meV": 69}, "conduction_edge_at_a_fixed_lattice": {"at": "Γ", "slope_at_300_K_meV_per_K": -0.14, "zero_point_shift_meV": -22, "shift_at_300_K_meV": -54}, "frohlich_coupling": {"hole": 0.97, "electron": 0.4}, "frohlich_binding_meV": {"hole": 28, "electron": 11}, "frohlich_mass_m_e": {"hole": 0.71, "electron": 0.12}, "mean_electronic_permittivity": 6.5, "mean_static_permittivity": 9.8, "mean_polar_phonon_meV": 29, "mean_phonon_meV": 18, "rms_displacement_along_one_axis_pm": {"Zn": {"0 K": 5.0, "300 K": 11.8}, "Se": {"0 K": 4.3, "300 K": 10.1}, "Cd": {"0 K": 4.5, "300 K": 12.3}}, "volume_change_in_a_learned_potential_percent": {"0 K": 0.4, "300 K": 0.73}}, "measured": ["Measured on Zn3CdSe4 (alloy, F-43m): band gap 2.46 eV (film, 15 K, photoluminescence)."], "structure": {"cell": {"a": 5.783}, "sites": [["Cd", "1a", 0, 0, 0], ["Zn", "3c", 0, 0.5, 0.5], ["Se", "4e", 0.2615, 0.2615, 0.2615]], "relaxed_in": "r²SCAN", "starting_structure": "a calculated one from the Materials Project"}, "ground_state": {"method": "r²SCAN", "program": "our DFT code", "energy_above_hull_meV_per_atom": 14, "band_gap_eV": 1.57, "magnetic_order": "none"}, "notes_on_the_results": {"notes": ["A second learned potential, PET-MAD, gives its own expansion, likewise of a structure that it relaxed, which moves the gap by −14 meV at 0 K and −30 meV at 300 K, with a slope of −0.085 meV/K.", "Halving that mesh moves the shifts at 0 and 300 K by 13 and 6 meV, and the slope by 0.03 meV/K.", "In VASP's runs for the vibrations, the gap between the wave vectors of the ground state's edges is 1.57 eV before any shift.", "The remaining notes are on the crystal's structure and ground state.", "Learned potentials relaxed some other structures of this formula and put them higher, and DFT didn't calculate them, so one may still be lower."]}, "run_times": {"this_property": ["Our DFT code, r²SCAN single point, 8 runs (8 atoms): from 7 s (5×5×5 k-mesh) to 11 s (256 k-points) on 4 vCPUs (AMD EPYC), summing to 72 s.", "Our DFT code, r²SCAN DFPT permittivity and Born charges with their ground state (8 atoms, 5×5×5 k-mesh, 7×7×7 k-mesh for the density and further k-points of its own for the field's response): 71 s on 4 vCPUs (AMD EPYC).", "The learned potential PET-OMAD, relaxation, and quasi-harmonic phonons in supercells (8-atom unit cell): 30 s on 4 vCPUs (AMD EPYC).", "Our DFT code, r²SCAN single point with band energies, 7 runs (8 atoms, 54 k-points, bands at 26 k-points): 7 to 11 s each on 4 vCPUs (AMD EPYC), summing to 67 s.", "The learned potential PET-MAD, relaxation, and quasi-harmonic phonons in supercells (8-atom unit cell): 87 s on 4 vCPUs (AMD EPYC)."]}}